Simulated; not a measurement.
{"formula": "Ga2SiS", "space_group": "I-42d", "property": "point defect", "of": {"defect": "Si on Ga's site"}, "method": {"name": "r²SCAN supercell at one k-point, searched from several starting structures in PBEsol, corrected for its size, and set against HSE06's band edges", "program": "VASP 6.6.1, with our DFT code for the band edges and the permittivity, and pydefect 0.10.1 for the correction"}, "notes": ["Charges from +1 to −1 were calculated, in a supercell of 48 atoms whose images lie 10.4 Å apart. There, at one mean-value k-point, away from Γ, VASP relaxed twelve defect structures with PBEsol, and then, with r²SCAN, the best at each charge that the defect held. A relaxation stops, often at its first step in the second functional, once it is predicted to gain under 4 meV more in the first or 8 meV in the second, and that gain is counted. One that runs out of steps may have up to 50 meV left. The size correction (after Kumagai and Oba) uses a static permittivity of 13.5 to 14.8 by axis.", "Only the nearest neighbours are listed, so longer bonds may be left out.", "The remaining notes are on the crystal's structure and ground state.", "The gap in r²SCAN is typically 20 to 30% too narrow, by our tests."], "caution": "Some of these results are doubtful; see the notes after them.", "values": {"host_band_gap_eV": 2.12, "stable_charges": [1, -1], "transition_levels": [{"charges": "+1/-1", "above_valence_band_eV": 1.59, "below_conduction_band_eV": 0.52}], "formation_energy_with_fermi_level_at_valence_band_top_eV": {"+1": -0.08, "0": 1.61, "-1": 3.1}, "formation_energy_with_fermi_level_in_mid_gap_eV": 0.98, "growth_for_these_energies": {"favours_the_defect": "most", "chemical_potentials_from_elements_at_0_K_eV": {"Si": 0.0, "Ga": 0.0}, "in_equilibrium_with": ["the phases into which the crystal would decompose, in its place", "elemental Ga", "elemental Si"]}, "capture_of_a_carrier": {"charge_before": -1, "captures": "hole", "zero_phonon_line_eV": 1.49, "relaxation_energy_eV": 1.01, "mean_phonon_energy_meV": 12, "huang_rhys_factor": 81.4, "classical_barrier_to_nonradiative_capture_eV": 0.06, "emission_peak_if_radiative_eV": null, "emission_width_at_300_K_eV": null}}, "structure": {"cell": {"a": 5.536, "c": 11.236}, "sites": [["Ga", "8d", 0.2392, 0.25, 0.125], ["Si", "4a", 0, 0, 0], ["S", "4b", 0, 0, 0.5]], "relaxed_in": "r²SCAN", "starting_structure": "a calculated one from the Alexandria database"}, "ground_state": {"method": "r²SCAN", "program": "our DFT code", "energy_above_hull_meV_per_atom": 51, "magnetic_order": "none"}, "notes_on_the_results": {"notes": ["Aligned by the mean electrostatic potential, HSE06's valence-band top lies 0.23 eV below r²SCAN's, and its conduction-band bottom 0.19 eV above r²SCAN's, whose gap is 1.70 eV with the supercell's settings. Unless it is said below, a deep level stays put while those edges move, so its depth changes by that edge's shift.", "The level (+1/−1) takes more than one electron at once (negative U), and there the charge 0 lies 0.10 eV higher.", "At a charge of +1, it has 2 S at 2.28 Å and 2 Si at 2.33 Å, where Ga had 2 Si at 2.38 Å and 2 S at 2.44 Å. At a charge of −1, it has 1 S at 2.18 Å, 2 Si at 2.36 to 2.41 Å and 1 Ga at 2.47 Å, where Ga had 2 Si at 2.38 Å and 2 S at 2.44 Å (of which 1 S is now 3.64 Å away), and lies 1.2 Å off the site, and one S atom has moved 1.0 Å off its site.", "These energies put the crystal 51 meV per atom above its competing phases of other formulas, so it is taken as level with them, which narrows the chemical potentials' range or fixes them.", "At a charge of −1 the defect can capture a hole from the valence-band top, which frees 1.49 eV. The atoms then move, by 12.5 amu^½ Å in mass-weighted distance, and give 1.01 eV to phonons, so the emission peaks at 0.48 eV. Of that relaxation, 0.04 eV is the correction for the cell's size, mostly for the ions' polarisation beyond it. The motion and its forces are only those within the cell. By the forces that set off that motion, the phonons' mean energy is 12 meV, and so the Huang–Rhys factor is 81. That makes the band 0.26 eV wide at half its height in the cold, and 0.54 eV at 300 K. The two states' parabolas cross 0.06 eV up, which is the classical barrier to capture without light. Any error in HSE06's gap passes into these energies. This capture is at the level (0/−1), 1.49 eV above the valence-band top and 0.63 eV below the conduction-band bottom. That isn't among the levels above, since the state at a charge of 0 misses being stable by 0.10 eV where it comes nearest. In that state, with one unpaired electron and 35% of the atoms' spin on one Si, it has 2 Si at 2.36 Å and 2 S at 2.39 Å, where Ga had 2 Si at 2.38 Å and 2 S at 2.44 Å. Stiff modes rule the phonons' mean energy, so the Huang–Rhys factor is a lower bound. By these energies so much of what the capture frees goes to phonons that it would hardly give light, so its peak and width are only for information. In our tests in GaN, this method's emission peaks were 0.15 to 0.9 eV too low.", "With the Fermi level less than 0.08 eV above the valence-band top its energy is below zero, so it would form until it had pushed the Fermi level back. No growth is in equilibrium with so unstable a crystal. Its own atoms' chemical potentials are on average 0.05 eV higher than those that are used, and one element's may be many times that, which would shift the formation energies, but not the levels."], "on_the_method": {"known_error": "This sort of defect wasn't checked systematically, but donors' levels deeper than 0.1 eV were 0.4 eV from measured ones on average, and anion vacancies' 0.6 eV; formation energies were 0.5 eV off for Schottky and Frenkel pairs, nearly all in halides, and a like calculation of neutral oxygen vacancies was 0.8 eV off."}}, "run_times": {"this_property": ["Our DFT code, r²SCAN single point (8 atoms, 75 k-points): 6 s on 4 vCPUs (AMD EPYC).", "Our DFT code, HSE06 single point with band energies (8 atoms, 75 k-points, bands at 2 k-points): 42 s on 16 vCPUs (AMD EPYC).", "Our DFT code, r²SCAN single point with band energies (8 atoms, 147 k-points, bands at 4 k-points): 6 s on 4 vCPUs (Intel Xeon 6975P-C).", "Our DFT code, r²SCAN DFPT Γ-point phonons, permittivity and Born charges with their ground state (8 atoms, 5×5×5 k-mesh, 9×9×9 k-mesh for the density and further k-points of its own for the field's response): 46 s on 16 vCPUs (AMD EPYC).", "pydefect, finite-size charge corrections, 17 runs: 2 to 3 s each on 4 vCPUs, summing to 37 s.", "Its runs, timed or not, include those on the perfect crystal, and any on an element, but not those behind its hull of competing phases."]}}